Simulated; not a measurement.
{"formula": "Sr3NbV2O9", "space_group": "P2", "property": "magnetic ground state among collinear orders", "method": {"name": "r²SCAN+U (U = 1 eV on V)", "program": "dft", "known_error": "On oxides and halides with a U in our tests, it told rightly whether a magnet has a net moment or is an antiferromagnet in 158 of 184, missed measured ordered moments by 0.3 μB on average, and gave an order to 10 of 11 that really have none. Its competing phases and elements may have used one too. Put on one zero, their energies agreed within 0.13 meV per atom in nine of ten, but about one magnetic run in fifty ended in another state."}, "notes": ["The moments are spins alone, and a site's is that within a sphere whose radius is about 0.4 of its atom's shortest bond.", "A label such as V1 counts that element's sites, in the structure's order.", "In our tests on oxides, the gap in r²SCAN with a U missed measured ones by 0.5 eV on average, and was about as often too wide as too narrow.", "With a U, an order of the d orbitals can distort a crystal far more than it really does."], "caution": "Some of these results are doubtful; see the notes after them.", "structure": {"cell": {"a": 6.806, "b": 5.552, "c": 9.617, "beta": 90.1}, "sites": [["Sr", "1a", 0, 0, 0], ["Sr", "1b", 0, 0.4843, 0.5], ["Sr", "2e", 0.3281, 0.4897, 0.1663], ["Sr", "2e", 0.3305, 0.9942, 0.6654], ["Nb", "1c", 0.5, 0.9928, 0], ["Nb", "1d", 0.5, 0.4908, 0.5], ["V", "2e", 0.1538, 0.497, 0.8311], ["V", "2e", 0.156, 0.9899, 0.3343], ["O", "1a", 0, 0.4844, 0], ["O", "1b", 0, 0.9839, 0.5], ["O", "2e", 0.0045, 0.2366, 0.752], ["O", "2e", 0.0079, 0.73, 0.7531], ["O", "2e", 0.3297, 0.9933, 0.1663], ["O", "2e", 0.331, 0.2432, 0.417], ["O", "2e", 0.3314, 0.4924, 0.667], ["O", "2e", 0.3315, 0.7457, 0.9164], ["O", "2e", 0.3327, 0.7433, 0.4136], ["O", "2e", 0.3348, 0.2522, 0.9146]], "relaxed_in": "r²SCAN+U (U = 1 eV on V)", "starting_structure": "a calculated one from the Alexandria database"}, "values": {"magnetic_order": "antiferromagnetic", "kind_of_order_is_decided_in_this_method": true, "net_moment_μB_per_formula_unit": 0.0, "site_moments_μB": {"V1": [0.83, -0.83], "V2": [1.29, -1.29], "O4": [0.09, -0.09], "O2": [0.05, -0.05]}, "list_of_orders": [{"order": "spins opposed in none of the V–V pairs at 3.82 Å, all at 3.85 Å and 2/3 at 5.70 Å", "energy_meV_per_magnetic_atom": -2.0}, {"order": "spins opposed in none of the V–V pairs at 3.82 Å, all at 3.85 Å and 1/3 at 5.70 Å", "energy_meV_per_magnetic_atom": -1.8}, {"order": "parallel spins", "energy_meV_per_magnetic_atom": 0}, {"order": "spins opposed in none of the V–V pairs at 3.82 Å, none at 3.85 Å and all at 5.70 Å", "energy_meV_per_magnetic_atom": 0.3}, {"order": "the ground state's order (spins opposed in half of the V–V pairs at 3.82 Å, half at 3.85 Å and half at 5.70 Å)", "energy_meV_per_magnetic_atom": 1.4}, {"order": "spins opposed in all of the V–V pairs at 3.82 Å, all at 3.85 Å and none at 5.70 Å", "energy_meV_per_magnetic_atom": 106}]}, "ground_state": {"method": "r²SCAN+U", "program": "dft", "energy_above_hull_meV_per_atom": 0}, "notes_on_the_results": {"notes": ["By their coarse meshes of k-points, the list's energies can be several meV off.", "The crystal's relaxation began in space group P-3m1 with 15 atoms in the primitive cell, and didn't keep that symmetry.", "Spins are parallel out to 3.83 Å, and opposed in all of the V1–V2 pairs at 3.86 Å and in all of the V1–V1 pairs at 3.87 Å. The pairs that O bridges at over 140° are V–O–V at 3.80 Å (180°) and 3.83 Å (178°), all parallel; and V–O–V at 3.86 Å (176°), all opposed.", "This is the lowest state found from 13 collinear starts. The list's distances and energies, per V, are from rougher runs with fewer k-points, on the structure to which parallel spins first relaxed. With the two compared states relaxed and with the full k-points, this state lies 13.8 meV per V below parallel spins. The order that is lowest in the list has no final run to set against this one, so the pattern of the opposed spins is in doubt. The list leaves out further states, from +1.8 up. In the list, the states at −1.8, 0, +0.3 and +106 are metals.", "This order ends lower than in the list, after a relaxation that shifts atoms by up to 0.06 Å.", "Parallel spins gain 12.5 meV per V by a distortion that changes the crystal's symmetry, to which an opposed order led, and the comparison allows for that.", "The electrons with a U may settle in several states, and this is the lowest that a search found in this cell. The orbitals with a U have less symmetry than the starting structure, and the atoms were free to follow. A run that starts from free atoms' orbitals, with high parallel spins, ends instead in a metal. That lies 10 meV per atom above the lowest state that a search of the orbitals finds, with both on a starting guess that a learned potential had relaxed and DFT hadn't."]}}